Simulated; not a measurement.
{"formula": "Hf2CrAl3", "space_group": "R-3m", "property": "magnetic ground state among collinear orders", "method": {"name": "r²SCAN", "program": "dft", "known_error": "On metals of V to Ni other than oxides and halides in our tests, it told rightly whether a magnet has a net moment or is an antiferromagnet in 82 of 96, made strong magnets' net moments 14% too large on average, and gave moments to 13 of 22 that have no magnetic order. Its competing phases and elements may have used any of our builds. Put on one zero, their energies agreed within 0.13 meV per atom in nine of ten, but about one magnetic run in fifty ended in another state."}, "notes": ["The moments are spins alone, and a site's is that within a sphere whose radius is about 0.4 of its atom's shortest bond.", "The values with spin–orbit coupling rest on a further run, with no atom moved and the spins started along c. All the others leave it out.", "Plain r²SCAN's moments in the antiferromagnetic metals that we tested were about right where the measured ones are large, but 1 to 2 μB too high where those are about 2 μB or less. Plain r²SCAN also gives moments, small or large, to many metals that have no magnetic order."], "caution": "Some of these results are doubtful; see the notes after them.", "structure": {"cell": {"a": 5.286, "c": 12.723}, "sites": [["Hf", "6c", 0, 0, 0.3717], ["Cr", "3a", 0, 0, 0], ["Al", "9d", 0.5, 0, 0.5]], "relaxed_in": "r²SCAN", "starting_structure": "a calculated one from the Alexandria database"}, "values": {"magnetic_order": "antiferromagnetic", "kind_of_order_is_decided_in_this_method": true, "net_moment_μB_per_formula_unit": 0.0, "site_moments_μB": {"Hf": [0.4, -0.4], "Cr": [2.84, -2.84]}, "with_spin_orbit": {"sizes_of_spin_moments_μB": {"Hf": 0.4, "Cr": 2.84}}, "without_it_on_the_same_k_points": {"sizes_of_spin_moments_μB": {"Hf": 0.41, "Cr": 2.85}}, "list_of_orders": [{"order": "the ground state's order (spins opposed in half of the Cr–Cr pairs at 5.26 Å)", "energy_meV_per_magnetic_atom": -122}, {"order": "spins opposed in 2/3 of the Cr–Cr pairs at 5.26 Å", "energy_meV_per_magnetic_atom": -34}, {"order": "parallel spins", "energy_meV_per_magnetic_atom": 0}, {"order": "no moments", "energy_meV_per_magnetic_atom": 409}]}, "ground_state": {"method": "r²SCAN", "program": "dft", "energy_above_hull_meV_per_atom": 0}, "notes_on_the_results": {"notes": ["By their coarse meshes of k-points, the list's energies can be several meV off.", "Spins are opposed in all of the Cr–Cr pairs at 5.22 Å and in none at 5.29 Å. The spins form alternating (001) layers, 4.2 Å apart.", "This is the lowest state found from five collinear starts. The list's distances and energies, per Cr, are from rougher runs with fewer k-points, on the structure relaxed from parallel spins. With the two compared states relaxed and with the full k-points, this state lies 143 meV per Cr below parallel spins. The list leaves out further states, from −16.5 up."]}}